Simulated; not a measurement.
{"material": "amorphous Si₈₀Zr₂₀ oxide", "nominal_atomic_percent": {"O": 66.67, "Si": 26.67, "Zr": 6.67}, "how_its_cells_were_made": "The learned potential PET-MAD-S 1.6 cooled 6 melts of about 102 atoms (starting temperature 4100 to 4500 K) at 90 to 99 K/ps, with its pressure corrected to DFT's, to 45% of their starting temperature, and then to 300 K in a few ps. VASP, in r²SCAN+rVV10 without spin, then relaxed each glass's atoms and volume at 0 K. Springs kept the hot anions from pairing. So fast a quench leaves more disorder than a real glass has, and the composition may really crystallise or unmix.", "cell": "Number 5 of 6. One cell's values scatter about the glass's.", "atoms_in_the_cell": {"O": 68, "Si": 27, "Zr": 7}, "structure": {"method": "A learned potential's quench, last relaxed in r²SCAN+rVV10 by our DFT code.", "cubic_cell_side_angstrom": 11.553, "positions_angstrom": {"O": [[5.9, 0.59, 9.13], [7.53, 4.95, 9.27], [8.85, 6.57, 2.64], [9.31, 4.64, 0.67], [6.16, 2.68, 4.82], [5.81, 2.74, 2.18], [1.65, 3.72, 9.28], [1.51, 10.95, 9.62], [8.18, 1.6, 1.88], [11.21, 2.23, 8.37], [10.78, 5.89, 5.51], [3.53, 10.73, 2.72], [10.71, 4.22, 10.09], [4.17, 1.42, 3.74], [1.12, 11.03, 0.73], [5.83, 6.32, 3.64], [0.66, 4.26, 3.43], [10.38, 7.32, 7.83], [3.93, 2.38, 9.58], [1.69, 1.64, 10.87], [6.1, 8.42, 1.33], [1.58, 2.06, 2.27], [7.88, 11.06, 5.67], [11.31, 8.48, 2.39], [10.85, 0.44, 10.72], [7.5, 9.27, 3.69], [2.15, 5.44, 5.89], [6.46, 8.79, 5.95], [10.59, 2.37, 2.5], [11.34, 4.76, 7.64], [8.92, 1.65, 4.38], [6.5, 6.73, 7.6], [8.53, 3.94, 3.06], [10.11, 9.22, 5.57], [3.3, 6.65, 3.92], [1.39, 7.93, 5.11], [8.28, 11.48, 10.22], [1.44, 8.57, 11.07], [0.36, 2.5, 5.88], [0.97, 0.23, 7.17], [7.73, 1.93, 6.72], [6.54, 7.69, 10.48], [10.99, 6.46, 11.54], [3.61, 7.53, 6.45], [8.77, 5.39, 7.04], [4.13, 5.56, 1.69], [6.42, 1.3, 11.53], [7.76, 8.99, 8.13], [4.23, 4.14, 3.83], [7.06, 5.54, 1.29], [4.92, 5.23, 10.75], [3.46, 0.33, 8.09], [6.45, 4.26, 6.91], [6.05, 10.28, 10.98], [2.59, 6.3, 11.29], [3.01, 3.72, 0.06], [2.44, 9.62, 7.52], [2.91, 7.57, 9.04], [0.32, 4.03, 0.87], [6.0, 0.14, 2.3], [10.24, 10.39, 8.78], [5.45, 10.78, 4.64], [4.09, 8.53, 11.18], [5.02, 8.88, 8.14], [10.04, 0.69, 6.55], [5.09, 2.08, 7.17], [0.69, 10.85, 3.88], [9.9, 9.57, 11.26]], "Si": [[4.61, 1.35, 8.52], [0.07, 3.71, 8.88], [6.69, 0.11, 10.45], [8.49, 5.15, 1.98], [7.31, 5.34, 7.71], [10.29, 5.92, 7.05], [11.43, 1.41, 6.97], [4.79, 11.49, 3.36], [2.6, 6.9, 5.36], [2.58, 2.86, 10.32], [10.78, 4.87, 0.02], [0.43, 3.19, 2.25], [4.39, 5.67, 3.27], [5.68, 8.76, 11.36], [2.77, 7.77, 10.64], [6.42, 8.35, 7.51], [6.85, 10.01, 4.97], [8.63, 0.95, 5.8], [3.65, 5.19, 0.21], [6.6, 1.45, 1.57], [0.9, 0.24, 10.86], [9.06, 2.4, 2.97], [3.49, 8.41, 7.79], [5.06, 2.79, 3.64], [6.36, 2.74, 6.42], [2.07, 11.07, 8.11], [9.77, 10.86, 10.27]], "Zr": [[7.08, 7.56, 2.78], [9.61, 9.12, 7.46], [11.3, 8.36, 0.45], [1.77, 0.11, 2.5], [0.58, 4.43, 5.37], [0.02, 9.03, 4.27], [6.74, 5.78, 10.85]]}}, "density": {"method": "The volume that VASP's r²SCAN+rVV10 gave after the learned potential's quench.", "known_error": "It was 4% from the measured density (root mean square) in 45 oxide glasses and dense films.", "g_per_cm3": 2.68}, "thermal_conductivity": {"method": "Calculated by the harmonic theory of Allen and Feldman, in r²SCAN+rVV10 without spin, by our plane-wave PAW DFT code. That relaxed the cell's atoms again at its volume, to 0.003 eV/Å, and found its force constants by perturbation theory, at 500 eV and Γ. They were interpolated to 4×4×4 wavevectors, with the long-ranged forces of the Born charges. A mode's diffusivity sums its couplings to the others by the heat flux, and we gave that sum's delta function a Gaussian's standard deviation of 1.4 meV, which is four spacings of the lower half of the modes. The modes have Bose–Einstein statistics, and the structure is frozen at every temperature. Anharmonicity, the long free paths of sound waves, any electrons' heat and a film's interfaces are left out.", "known_error": "It usually reads low, and it failed its check on films. For about 55 bulk oxide glasses at room temperature, it gave a median 0.8 of the measured value, and 0.65 to 1.1 for eight in ten. About a quarter of those were measured as diffusivities, which we multiplied by our own heat capacities. For 19 oxide and nitride films the median was 0.8 too, but that range was 0.5 to 1.6, and it predicted the changes between one laboratory's films no better than assuming none. In–Zn and In–Ga–Zn oxides read 0.45 to 0.75, and no oxide of Hf or Zr could be checked. Other temperatures are nearly unchecked, and the cold values can be much lower still, as Si₃N₄'s was at 100 K.", "cautions": ["Some of these results are doubtful; see the notes after them."], "at_300_k_w_per_m_k": 0.809, "along_x_y_and_z_at_300_k_w_per_m_k": [0.827, 0.814, 0.786], "by_temperature_w_per_m_k": {"100 K": 0.457, "150 K": 0.597, "200 K": 0.691, "250 K": 0.758, "300 K": 0.809, "400 K": 0.88, "500 K": 0.926, "600 K": 0.956}, "notes_on_the_results": {"cautions": ["In this cell, some interpolated modes away from Γ are imaginary, and are left out."]}}, "dielectric_response": {"method": "Perturbation theory in r²SCAN+rVV10 by our DFT code, on a shifted 2×2×2 mesh, with the ions' part from the harmonic modes at Γ. One soft mode can dominate that part in a cell.", "known_error": "These weren't themselves checked against measurements. In 356 oxide cells both constants were a median 2% above those of a method in VASP, whose static constant erred by about 25% against measured oxides. That one was 1.6 to 1.8 times too high for five of nine films with much La or Zr, and only 0.4 to 0.6 of the four highest measured constants, those of Nb₂O₅, SrTa₂O₆, LaLuO₃ and a bismuth borate.", "electronic_dielectric_constant": 2.45, "static_dielectric_constant": 5.01, "mean_born_charges_e": {"O": -1.77, "Si": 3.39, "Zr": 4.11}}, "run_times": ["r²SCAN+rVV10 relaxation, perturbation theory with a field and Allen–Feldman sums in our DFT code (102 atoms): 619 s on 16 vCPUs (AMD EPYC)."]}